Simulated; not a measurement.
{"formula": "Li2AgF4", "space_group": "C2/c", "property": "band gap", "method": {"name": "HSE06, without phonons or spin–orbit coupling", "program": "dft", "known_error": "We have no test on such magnets, and in our tests on 44 magnetic insulators of 3d metals HSE06 missed the measured gap by 0.7 eV on average."}, "notes": ["Whether the gap is direct is judged in the zone of the magnetic cell, which is twice as large as the crystal's primitive cell and folds its bands.", "The remaining notes are on the crystal's structure and ground state.", "r²SCAN can choose the wrong magnetic order, or give one to a crystal that really has none."], "structure": {"cell": {"a": 11.107, "b": 5.766, "c": 4.976, "beta": 106.55}, "sites": [["Li", "4e", 0, 0.1275, 0.25], ["Li", "4e", 0, 0.6173, 0.25], ["Ag", "4c", 0.25, 0.25, 0], ["F", "8f", 0.1025, 0.3748, 0.1439], ["F", "8f", 0.1059, 0.123, 0.6622]], "relaxed_in": "r²SCAN", "starting_structure": "a calculated one from the Materials Project"}, "values": {"band_gap_eV": 3.11, "gap_type": "indirect", "least_direct_gap_eV": 3.15, "sizes_of_the_largest_moments_within_atomic_spheres_μB": {"Ag": 0.62}}, "ground_state": {"method": "r²SCAN", "program": "dft", "energy_above_hull_meV_per_atom": 33, "band_gap_eV": 1.36, "magnetic_order": "antiferromagnetic"}, "run_times": {"this_property": ["HSE06 single point with band energies (28 atoms, 30 k-points, bands at 9 k-points, spin-polarised): 35 s on 16 vCPUs (AMD EPYC)."]}}